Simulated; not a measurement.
{"formula": "SrSb3Se6", "space_group": "P2_1/m", "property": "relaxed structure and formation energy", "method": {"name": "r²SCAN+rVV10", "program": "dft"}, "notes": ["A learned potential took the relaxation's first steps, and DFT finished it. No distortion of lower symmetry was looked for, except any that an order of spins or orbitals brings, so the crystal may be unstable against one.", "The values with spin–orbit coupling rest on a further run, with no atom moved. All the others leave it out.", "The hull is built from a list of measured and predicted phases of these elements, in the same method. Most of those were relaxed by a learned potential and then loosely by DFT, which in a few left the potential's cell as it was.", "The states at the Fermi level are averaged over about 0.1 eV.", "A label such as Sb1 counts that element's sites, in the structure's order.", "The formation energy is relative to fcc Sr (ferromagnetic in r²SCAN+rVV10, unlike the real metal; the moments lower that metal by about 8 meV per Sr atom), rhombohedral Sb and trigonal Se.", "Our list of phases has no other structure of this formula, so none was compared."], "structure": {"cell": {"a": 12.356, "b": 3.996, "c": 12.368, "beta": 113.33}, "sites": [["Sr", "2e", 0.2119, 0.25, 0.0497], ["Sb", "2e", 0.346, 0.25, 0.4644], ["Sb", "2e", 0.6147, 0.25, 0.1509], ["Sb", "2e", 0.9509, 0.25, 0.7181], ["Se", "2e", 0.1327, 0.25, 0.465], ["Se", "2e", 0.2242, 0.25, 0.7878], ["Se", "2e", 0.5657, 0.25, 0.3731], ["Se", "2e", 0.5861, 0.25, 0.9257], ["Se", "2e", 0.7444, 0.25, 0.7325], ["Se", "2e", 0.9851, 0.25, 0.1073]], "relaxed_in": "r²SCAN+rVV10", "before_relaxation": {"source": "a calculated one from the Alexandria database", "space_group": "P2_1/m", "cell": {"a": 12.571, "b": 4.05, "c": 12.667, "beta": 113.55}, "sites": [["Sr", "2e", 0.2136, 0.25, 0.0453], ["Sb", "2e", 0.349, 0.25, 0.453], ["Sb", "2e", 0.6171, 0.25, 0.1512], ["Sb", "2e", 0.9473, 0.25, 0.7235], ["Se", "2e", 0.1328, 0.25, 0.4529], ["Se", "2e", 0.2219, 0.25, 0.7897], ["Se", "2e", 0.5671, 0.25, 0.3854], ["Se", "2e", 0.5858, 0.25, 0.9301], ["Se", "2e", 0.7426, 0.25, 0.7393], ["Se", "2e", 0.9871, 0.25, 0.103]]}}, "values": {"formation_energy_eV_per_atom": -0.653, "energy_above_hull_meV_per_atom": 55, "cohesive_energy_eV_per_atom": 3.31, "band_gap_eV": 0.0, "states_at_fermi_level_per_eV_per_atom": 0.3, "unenhanced_sommerfeld_coefficient_mJ_per_K2_per_mol_of_atoms": 0.71, "density_g_per_cm3": 5.49, "volume_Å3_per_atom": 28.04, "magnetic_order": "none", "formation_energy_with_spin_orbit_eV_per_atom": -0.646, "band_gap_with_spin_orbit_eV": 0.0, "states_at_fermi_level_with_spin_orbit_per_eV_per_atom": 0.3, "dimensions_of_bonding": 3, "is_polar": false, "nearest_neighbours_Å": {"Sb–Se": 2.63, "Sr–Se": 3.12}, "neighbours": {"Sr": "8 Se at 3.12 to 3.30 Å", "Sb1": "6 Se at 2.64 to 3.33 Å", "Sb2 and Sb3": "6 Se at 2.63 to 3.14 Å", "Se1": "3 Sb (1 at 2.64 and 2 at 2.89 Å)", "Se2": "3 Sb (2 at 2.71 and 1 at 3.14 Å, the nearest two 95° apart) and 1 Sr at 3.30 Å", "Se3": "4 Sb (2 at 2.74, 1 at 3.04 and 1 at 3.33 Å)", "Se4": "3 Sb (1 at 2.67 and 2 at 3.03 Å) and 2 Sr at 3.12 Å", "Se5": "3 Sb (1 at 2.63 and 2 at 3.00 Å) and 2 Sr at 3.22 Å", "Se6": "2 Sb at 2.82 Å (90° apart) and 3 Sr at 3.15 Å"}, "shortest_distances_of_other_pairs_Å": {"Sr–Sr": 4.0, "Sb–Sb": 4.0}, "lowest_mixture_of_other_formulas": [{"formula": "Sb2Se3", "space_group": "Pnma", "share_of_atoms": 0.5, "formation_energy_eV_per_atom": -0.289, "structure_is_from": "the Materials Project"}, {"formula": "SrSbSe3", "space_group": "P2_12_12_1", "share_of_atoms": 0.5, "formation_energy_eV_per_atom": -1.127, "structure_is_from": "the Materials Project"}], "energy_above_that_mixture_meV_per_atom": 55}, "notes_on_the_results": {"notes": ["Through its 8 Se, Sr shares faces with 2 Sr and 1 Sb, edges with 2 Sr and 6 Sb, and corners with 6 Sb. Through its 6 Se, Sb1 shares edges with 1 Sr and 6 Sb, and corners with 2 Sr and 3 Sb (Sb–Se–Sb 120 to 142°). Through its 6 Se, Sb2 shares edges with 3 Sr and 4 Sb, and corners with 2 Sr and 5 Sb (Sb–Se–Sb 120 to 142°). Through its 6 Se, Sb3 shares a face with 1 Sr, edges with 2 Sr and 4 Sb, and corners with 2 Sr and 2 Sb (Sb–Se–Sb 132°).", "No moments survive from a start with parallel spins."], "on_the_method": {"known_error": "On compounds with a large volume per atom in our tests, it missed measured formation enthalpies by 0.06 eV per atom and volumes by 1.7% on average. Its competing phases and elements may have used any of our builds. Put on one zero, their energies agreed within 0.13 meV per atom in nine of ten, but about one magnetic run in fifty ended in another state."}}, "run_times": {"relaxation_and_ground_state": ["The learned potential PET-MAD, first guess at the structure, which DFT may not use (20 atoms): 10 s on 4 vCPUs (Intel Xeon).", "r²SCAN+rVV10 single point, 3 runs (20 atoms): from 10 s (56 k-points, light settings) to 17 s (56 k-points, spin-polarised, light settings) on 16 vCPUs (AMD EPYC), summing to 38 s.", "r²SCAN+rVV10 relaxation, 2 runs (20 atoms): 50 s (81 k-points, 11 steps) and 62 s (168 k-points, 5 steps) on 16 vCPUs (AMD EPYC).", "r²SCAN+rVV10 single point with band energies (20 atoms, 90 k-points, bands at 156 k-points): 55 s on 16 vCPUs (AMD EPYC).", "r²SCAN+rVV10 single point with density of states (20 atoms, 48 k-points, 384-point k-mesh for the density of states): 41 s on 16 vCPUs (AMD EPYC).", "r²SCAN+rVV10+SOC single point with density of states (20 atoms, 48 k-points, 384-point k-mesh for the density of states): 2.2 min on 16 vCPUs (AMD EPYC).", "Together these used 1.7 vCPU-hours."]}}